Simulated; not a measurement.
{"formula": "WSi2O6", "space_group": "C2/c", "property": "electric field gradients and quadrupole couplings", "method": {"name": "r²SCAN+U (U = 3 eV on W)", "program": "dft", "known_error": "In our tests on 74 crystals, none a known magnet or with a U, 83 quadrupole couplings lay typically 10% from the measured ones, but small ones can be far off, and in four salts with nearly degenerate d orbitals Fe's Mössbauer splittings were mostly 1.6 to 3 times too large."}, "notes": ["The gradients are for atoms at rest. Vzz is the tensor's principal value of largest size. A coupling is the size of eQVzz/h, for the isotope's tabulated quadrupole moment Q (Stone, IAEA, INDC(NDS)-0833, 2021). A site's number counts its element's sites in the structure's order.", "Spin–orbit coupling is left out, which can move the gradients at and beside W. In our tests it moved some heavy elements' by next to nothing, and Bi's in Bi₂Se₃ by over half.", "We haven't compared a gradient at W with measurement, so the known error doesn't cover it.", "The gradients are those of the magnetic state, whose order, uneven filling of the orbitals or slight distortion can give a site a gradient or an asymmetry that the structure's symmetry forbids. Where it makes a site's atoms differ, the largest is given. An NQR line leaves out the hyperfine field of that order, which would split it.", "The remaining notes are on the crystal's structure and ground state.", "The gap in r²SCAN+U may be too narrow, but a U on Mo or W can also open a gap in a crystal that is really a metal.", "The magnetic orders were compared without spin–orbit coupling, which is strong on W, and can change which is lowest.", "r²SCAN+U can choose the wrong magnetic order, or give one to a crystal that really has none."], "caution": "The crystal's structure or ground state is in some doubt; see the notes after the results.", "structure": {"cell": {"a": 9.724, "b": 9.093, "c": 5.373, "beta": 110.65}, "sites": [["W", "4e", 0, 0.1061, 0.25], ["Si", "8f", 0.1933, 0.4187, 0.2457], ["O", "8f", 0.1237, 0.0641, 0.6352], ["O", "8f", 0.1397, 0.2516, 0.2082], ["O", "8f", 0.1387, 0.4977, 0.4636]], "relaxed_in": "r²SCAN+U (U = 3 eV on W)", "starting_structure": "a calculated one from the Alexandria database"}, "values": {"sites": {"W": {"Vzz_1e21_V_per_m2": -30.1, "asymmetry": 0.18}, "Si": {"Vzz_1e21_V_per_m2": 2.98, "asymmetry": 0.41}, "O1": {"Vzz_1e21_V_per_m2": -6.43, "asymmetry": 0.69, "Vzz_axis": "at 74° to its shortest bond (to Si)", "isotope": "17O", "quadrupole_coupling_size_MHz": 3.98, "highest_NQR_line_MHz": 1.11}, "O2": {"Vzz_1e21_V_per_m2": 7.91, "asymmetry": 0.13, "Vzz_axis": "at 18° to its shortest bond (to Si)", "isotope": "17O", "quadrupole_coupling_size_MHz": 4.89, "highest_NQR_line_MHz": 1.46}, "O3": {"Vzz_1e21_V_per_m2": 9.28, "asymmetry": 0.13, "Vzz_axis": "at 17° to its shortest bond (to Si)", "isotope": "17O", "quadrupole_coupling_size_MHz": 5.74, "highest_NQR_line_MHz": 1.72}}}, "ground_state": {"method": "r²SCAN+U", "program": "dft", "energy_above_hull_meV_per_atom": 84, "magnetic_order": "ferromagnetic", "kind_of_order_is_decided_in_this_method": false}, "notes_on_the_results": {"notes": ["By Löwdin's projections, O1's p orbital along the axis of Vzz holds 1.80 electrons, and the two across it 1.65 each on average; O2's p orbital along the axis of Vzz holds 1.58 electrons, and the two across it 1.78 each on average; O3's p orbital along the axis of Vzz holds 1.59 electrons, and the two across it 1.81 each on average. These counts move charge from anions to cations, so they compare only between sites with like neighbours, and to about 0.03 electron. In our tests such counts followed large changes of a gradient, but not always those of about 10%.", "The remaining notes are on the crystal's structure and ground state.", "Started from a learned potential's guess instead, DFT relaxes the crystal into another form, with space group C2/c and 11.99 Å³ per atom, which is 10 meV per atom lower.", "One compound that might be among its lowest competing phases, W₈O₂₁ (from the Materials Project, space group Pbam, with 116 atoms in its primitive cell), went uncalculated, so the energy above the hull may be too low.", "Another structure of this formula, one from the Materials Project in space group C2/c too, with much the same sites but 3% smaller in volume, lies 10 meV per atom below the crystal.", "The magnetic order is undecided, since the lowest states are too close to rank with confidence.", "The gap depends on the order: in r²SCAN+U and on the same k-points, another state, with opposed spins and no net moment, has a gap that is 0.06 eV wider.", "The electrons with a U may settle in several states, and this is the lowest that a search found in this cell.", "A U works against bonds between atoms of Mo or W, and favours moments in their place: in our tests with r²SCAN, it removed the pairs of MoO₂'s measured structure, and took the real La₂Mo₂O₇ from 9 to 67 meV per atom above the hull. Here such atoms have moments and lie near enough to bond, so those moments, the structure and any gap may be false, and the crystal may seem more stable than it is."]}, "run_times": {"this_property": ["r²SCAN+U single point with electric field gradients (18 atoms, 192 k-points, spin-polarised): 17 s on 16 vCPUs (AMD EPYC).", "r²SCAN+U single point (18 atoms, 192 k-points, spin-polarised): 19 s on 16 vCPUs (AMD EPYC).", "Together these used 9.6 vCPU-minutes."]}}